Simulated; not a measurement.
{"material": "amorphous BTaO₄ on monolayer WS₂", "family": "amorphous insulators on monolayer channels", "design": {"channel": "WS2", "host": "Ta", "guest": "B", "share": 0.5, "nitrogen": 0}, "what": "one periodic stack of amorphous BTaO₄ and monolayer WS₂, with two interfaces", "formula": "Ta20W12B20H8O84S24", "method": "A stack is periodic, with one perfect trigonal prismatic sheet of 12 formula units between the two faces of a film of the insulator. The film was melted and quenched alone by the learned potential PET-MAD, with every mass set to 25 u, and four hydrogens on each face, which extra anions balance (two H₂O in an oxide). Restraints kept it within 21 Å, the anions apart, and each hydrogen on an anion near its face. That potential, with D3's dispersion, laid the sheet on the film and set the stack's height. Then r²SCAN+rVV10 relaxed its atoms for up to about eight steps at Γ, and r²SCAN at one other k-point lined up the sheet and the film's middle by the potentials at their atoms. The insulator's edges are medians over 6 cells of the glass alone, which PET-MAD quenched and r²SCAN relaxed. They are from PBE0 with 1/ε∞ of exact exchange, in one snapshot of PET-MAD's zero-point and 300 K vibrations. The sheet is cut from the 2H crystal, as r²SCAN+rVV10 relaxes that. Its edges are the free sheet's in HSE06, each moved as spin–orbit coupling moves r²SCAN's. The code is our DFT code, but for the crystal, the spin–orbit shifts and the glass's ε∞, which are VASP's.", "check_against_measurements": {"summary": "This method failed its check, against 20 barriers for holes by photoemission on MoS₂ and WS₂ of one or more layers. A change of insulator was 1.31 eV off (root mean square), where 0.5 was allowed and predicting no change gives 1.28. The values were 1.0 eV off, and the worst, one each of TiO₂ and ZnO, 2.5 eV. Three changes of channel on silica were 0.95 eV off, against 0.57. Six conduction edges by internal photoemission were from 0.4 eV too low to 1.4 eV too high. These figures are from before hydrogen was tethered to the anions in the melt. The channel's gap, which the barrier for electrons subtracts, is unchecked, as are the density, the permittivity and the bonds.", "properties": {}}, "caveats": ["The barriers rest on the dipoles of the film's faces, which the potential and the assumed amount of hydrogen set, and the standard errors leave that out. The potential feels no long-range field, and nothing keeps a film unpolarised. So a stack's barriers are for the film's middle, between faces whose own can differ by 2 eV. An insulator that is grown on a sheet may meet it quite differently, and its screening of the sheet's gap isn't included.", "A stack has a gap if r²SCAN gives it over 0.3 eV at its one k-point. The others are averaged in, and the mean is unsound if they are the majority.", "By our own rule, a cell is partly crystallised if its cations' strongest Bragg peak is over half a perfect crystal's. Glassy ones have 0.15 to 0.4 of it, and some lie between.", "The hybrid's gaps of these glasses can miss those of real films by about 2 eV either way. Silica's is 9.9 eV against a measured 8.9 (Afanas'ev and Stesmans, 2000).", "The quick quench leaves defects in some films, such as molecules of water, or silicon with under four anions."], "this_stack": {"electron_barrier_ev": 0.443, "hole_barrier_ev": 3.987, "r2scan_gap_at_one_k_point_ev": 1.651}, "mean_of_all_stacks": {"electron_barrier_ev": 1.041, "hole_barrier_ev": 3.39, "percent_with_a_gap": 100.0}, "partly_crystallised": false, "strongest_bragg_peak_of_the_cations": 0.188, "closest_pair_across_without_hydrogen": {"atoms": "S–O", "angstrom": 3.03}, "hydrogens_on_no_anion": 0, "oxygens_with_two_or_more_hydrogens": 2, "quench_ps": 14.7, "structure_from_learned_potential": {"lattice_angstrom": [[10.97, 0.0, 0.0], [-5.485, 9.5, 0.0], [0.0, 0.0, 27.637]], "sites_fractional": [["W", 0.1704, 0.6682, 0.0544], ["S", 0.8365, 0.3347, 0.9985], ["S", 0.8378, 0.3358, 0.1115], ["W", 0.3365, 0.0017, 0.0548], ["S", 0.0024, 0.6681, 0.9981], ["S", 0.0036, 0.6686, 0.1102], ["W", 0.1704, 0.1689, 0.0548], ["S", 0.8366, 0.8359, 0.9989], ["S", 0.8372, 0.8355, 0.1116], ["W", 0.3366, 0.5016, 0.0548], ["S", 0.0031, 0.1681, 0.9984], ["S", 0.004, 0.1694, 0.1114], ["W", 0.5029, 0.835, 0.0551], ["S", 0.17, 0.5014, 0.998], ["S", 0.1699, 0.5022, 0.111], ["W", 0.5027, 0.3348, 0.0552], ["S", 0.1698, 0.0018, 0.9981], ["S", 0.1694, 0.0015, 0.1113], ["W", 0.6697, 0.6685, 0.0552], ["S", 0.3371, 0.3354, 0.9982], ["S", 0.3362, 0.3355, 0.1117], ["W", 0.8371, 0.0023, 0.0553], ["S", 0.5033, 0.6687, 0.9987], ["S", 0.5033, 0.6687, 0.1117], ["W", 0.6696, 0.1681, 0.0552], ["S", 0.3368, 0.8351, 0.9981], ["S", 0.3352, 0.8343, 0.1113], ["W", 0.8359, 0.501, 0.0549], ["S", 0.5036, 0.1688, 0.9984], ["S", 0.5027, 0.1681, 0.1116], ["W", 0.0033, 0.8357, 0.0547], ["S", 0.6695, 0.5014, 0.9989], ["S", 0.6705, 0.5025, 0.1117], ["W", 0.0039, 0.335, 0.0548], ["S", 0.6703, 0.0016, 0.9987], ["S", 0.6702, 0.0018, 0.1117], ["Ta", 0.906, 0.9751, 0.6432], ["O", 0.3058, 0.3547, 0.3925], ["O", 0.6707, 0.0728, 0.3466], ["O", 0.8394, 0.6806, 0.4317], ["O", 0.4918, 0.2007, 0.614], ["O", 0.8791, 0.9796, 0.433], ["O", 0.5173, 0.9802, 0.7203], ["B", 0.1342, 0.0116, 0.3276], ["B", 0.2582, 0.124, 0.5613], ["O", 0.0126, 0.7898, 0.7756], ["Ta", 0.3708, 0.2196, 0.3885], ["B", 0.6187, 0.5588, 0.8831], ["B", 0.8419, 0.6942, 0.2489], ["O", 0.3006, 0.8634, 0.762], ["O", 0.1132, 0.6036, 0.2099], ["O", 0.4827, 0.8102, 0.7796], ["O", 0.0687, 0.4806, 0.7503], ["O", 0.0445, 0.8989, 0.467], ["O", 0.6689, 0.9345, 0.2782], ["B", 0.6025, 0.9588, 0.3132], ["Ta", 0.8644, 0.9726, 0.2783], ["O", 0.9891, 0.749, 0.5589], ["O", 0.83, 0.4231, 0.2446], ["O", 0.3091, 0.041, 0.6786], ["Ta", 0.1167, 0.6964, 0.7697], ["O", 0.4605, 0.646, 0.8373], ["O", 0.4738, 0.4718, 0.8829], ["O", 0.9728, 0.5762, 0.8194], ["Ta", 0.099, 0.5264, 0.6711], ["O", 0.6098, 0.9502, 0.4332], ["O", 0.0548, 0.0062, 0.2901], ["O", 0.8968, 0.4155, 0.6662], ["Ta", 0.5322, 0.386, 0.6062], ["O", 0.7382, 0.9946, 0.6359], ["O", 0.9643, 0.2963, 0.8373], ["O", 0.6631, 0.2456, 0.6837], ["O", 0.7774, 0.7188, 0.534], ["O", 0.5484, 0.3466, 0.3582], ["Ta", 0.496, 0.0798, 0.6646], ["Ta", 0.9078, 0.8527, 0.3974], ["O", 0.2143, 0.0449, 0.6019], ["O", 0.8248, 0.9093, 0.7078], ["O", 0.2513, 0.4272, 0.8546], ["Ta", 0.5896, 0.7305, 0.5313], ["O", 0.7537, 0.9966, 0.7915], ["O", 0.5458, 0.5886, 0.4784], ["Ta", 0.3592, 0.5115, 0.6958], ["B", 0.6079, 0.9121, 0.6172], ["B", 0.206, 0.045, 0.6512], ["O", 0.5711, 0.7864, 0.5953], ["O", 0.9428, 0.1741, 0.5112], ["O", 0.08, 0.9108, 0.364], ["O", 0.2114, 0.8336, 0.85], ["B", 0.2633, 0.4024, 0.4301], ["O", 0.2284, 0.1077, 0.4353], ["O", 0.3353, 0.2702, 0.5627], ["O", 0.5105, 0.9569, 0.6207], ["Ta", 0.4462, 0.4084, 0.5051], ["O", 0.7512, 0.7325, 0.7916], ["O", 0.4376, 0.4184, 0.6576], ["O", 0.2701, 0.3606, 0.477], ["O", 0.0866, 0.6788, 0.7021], ["O", 0.1119, 0.6983, 0.476], ["O", 0.508, 0.5294, 0.5664], ["O", 0.8505, 0.4968, 0.4976], ["O", 0.1417, 0.5071, 0.522], ["O", 0.9538, 0.7057, 0.2202], ["O", 0.6708, 0.6777, 0.9107], ["B", 0.7596, 0.3723, 0.6626], ["O", 0.8479, 0.1853, 0.4058], ["O", 0.9763, 0.0974, 0.5885], ["O", 0.8078, 0.8411, 0.3437], ["O", 0.7093, 0.4482, 0.637], ["O", 0.2697, 0.1211, 0.3332], ["O", 0.916, 0.0903, 0.2247], ["O", 0.9516, 0.7945, 0.8783], ["O", 0.2515, 0.6327, 0.8065], ["O", 0.8109, 0.7965, 0.2449], ["Ta", 0.9488, 0.6984, 0.4909], ["O", 0.4648, 0.876, 0.3273], ["O", 0.4469, 0.0901, 0.4015], ["Ta", 0.2481, 0.6379, 0.4721], ["B", 0.3931, 0.6955, 0.8096], ["Ta", 0.472, 0.9384, 0.3932], ["O", 0.3216, 0.7846, 0.4214], ["B", 0.4292, 0.8854, 0.7526], ["B", 0.8157, 0.1327, 0.3598], ["Ta", 0.684, 0.3382, 0.4776], ["O", 0.8573, 0.8041, 0.6151], ["O", 0.5987, 0.3721, 0.5364], ["B", 0.3923, 0.5127, 0.8594], ["B", 0.8735, 0.7569, 0.5707], ["O", 0.0889, 0.0392, 0.6712], ["Ta", 0.8774, 0.6772, 0.8275], ["O", 0.9654, 0.0296, 0.8701], ["O", 0.703, 0.5282, 0.8559], ["O", 0.3096, 0.6507, 0.6847], ["O", 0.2253, 0.5032, 0.425], ["O", 0.1206, 0.5614, 0.6032], ["B", 0.0912, 0.4648, 0.5672], ["Ta", 0.1413, 0.4063, 0.7967], ["O", 0.9021, 0.1221, 0.3281], ["B", 0.1686, 0.0236, 0.4737], ["B", 0.7894, 0.4671, 0.2847], ["B", 0.6825, 0.3757, 0.3658], ["B", 0.0259, 0.6415, 0.2156], ["O", 0.729, 0.3691, 0.4109], ["B", 0.9791, 0.1999, 0.5587], ["O", 0.7004, 0.1838, 0.4903], ["O", 0.2287, 0.0552, 0.5183], ["Ta", 0.9261, 0.1171, 0.8205], ["O", 0.1659, 0.3933, 0.6737], ["O", 0.4151, 0.7179, 0.5076], ["O", 0.1099, 0.3585, 0.2239], ["O", 0.0739, 0.2055, 0.7773], ["O", 0.3082, 0.4441, 0.7587], ["Ta", 0.6833, 0.8184, 0.7531], ["Ta", 0.7945, 0.0739, 0.465], ["O", 0.7751, 0.5837, 0.2802], ["O", 0.0162, 0.3257, 0.58], ["O", 0.4957, 0.3144, 0.4557], ["O", 0.706, 0.9132, 0.5115], ["O", 0.5493, 0.6692, 0.7153], ["O", 0.7726, 0.4019, 0.3278], ["H", 0.9857, 0.1916, 0.2207], ["H", 0.1105, 0.447, 0.2175], ["H", 0.8489, 0.3476, 0.2507], ["H", 0.1547, 0.3714, 0.2549], ["H", 0.7729, 0.7309, 0.9103], ["H", 0.1364, 0.828, 0.8705], ["H", 0.2573, 0.928, 0.8372], ["H", 0.9638, 0.9369, 0.8762]]}, "structure_after_r2scan": {"lattice_angstrom": [[10.97, 0.0, 0.0], [-5.485, 9.5, 0.0], [0.0, 0.0, 27.637]], "sites_fractional": [["W", 0.1717, 0.6698, 0.057], ["S", 0.8376, 0.3364, 0.0003], ["S", 0.8386, 0.3366, 0.114], ["W", 0.338, 0.0032, 0.0572], ["S", 0.0045, 0.6699, 0.0003], ["S", 0.005, 0.6696, 0.1134], ["W", 0.1715, 0.17, 0.0571], ["S", 0.8385, 0.8373, 0.0009], ["S", 0.8383, 0.837, 0.1142], ["W", 0.3379, 0.5031, 0.0572], ["S", 0.0047, 0.1698, 0.0002], ["S", 0.0053, 0.1707, 0.1136], ["W", 0.5046, 0.8367, 0.0575], ["S", 0.1719, 0.5034, 0.0], ["S", 0.1713, 0.503, 0.1136], ["W", 0.5045, 0.3364, 0.0574], ["S", 0.1714, 0.0031, 0.0003], ["S", 0.1713, 0.0034, 0.114], ["W", 0.6713, 0.6701, 0.0574], ["S", 0.3382, 0.3366, 0.0004], ["S", 0.3376, 0.3363, 0.1141], ["W", 0.8382, 0.0037, 0.0574], ["S", 0.504, 0.67, 0.0009], ["S", 0.5045, 0.6698, 0.1142], ["W", 0.6715, 0.1699, 0.0573], ["S", 0.3385, 0.8369, 0.0004], ["S", 0.3375, 0.8363, 0.1141], ["W", 0.8378, 0.5028, 0.0572], ["S", 0.5047, 0.17, 0.0006], ["S", 0.5046, 0.1697, 0.1141], ["W", 0.0049, 0.8369, 0.0572], ["S", 0.671, 0.503, 0.0008], ["S", 0.6716, 0.5034, 0.1142], ["W", 0.0049, 0.3368, 0.0568], ["S", 0.6713, 0.0031, 0.0005], ["S", 0.6716, 0.0035, 0.1142], ["Ta", 0.9027, 0.9733, 0.6423], ["O", 0.3105, 0.3512, 0.3913], ["O", 0.6674, 0.0621, 0.3464], ["O", 0.8438, 0.6788, 0.4316], ["O", 0.4848, 0.1973, 0.6139], ["O", 0.8796, 0.9752, 0.4335], ["O", 0.5185, 0.9702, 0.716], ["B", 0.1361, 0.0072, 0.3271], ["B", 0.2599, 0.1234, 0.5602], ["O", 0.0028, 0.7917, 0.7708], ["Ta", 0.3751, 0.2162, 0.3867], ["B", 0.6168, 0.5664, 0.8824], ["B", 0.8577, 0.6931, 0.2513], ["O", 0.2998, 0.8688, 0.7579], ["O", 0.1454, 0.6226, 0.2144], ["O", 0.4779, 0.8154, 0.7804], ["O", 0.0686, 0.4925, 0.7492], ["O", 0.0492, 0.8979, 0.469], ["O", 0.6658, 0.92, 0.279], ["B", 0.5983, 0.9475, 0.3128], ["Ta", 0.8629, 0.9633, 0.2777], ["O", 0.9858, 0.7468, 0.5598], ["O", 0.8542, 0.4259, 0.246], ["O", 0.3054, 0.0264, 0.6752], ["Ta", 0.1133, 0.7056, 0.7677], ["O", 0.4558, 0.6545, 0.839], ["O", 0.4718, 0.4778, 0.8816], ["O", 0.9727, 0.5878, 0.8185], ["Ta", 0.0971, 0.532, 0.6702], ["O", 0.6081, 0.9431, 0.4333], ["O", 0.0551, 0.0028, 0.2904], ["O", 0.8951, 0.4179, 0.6659], ["Ta", 0.526, 0.3841, 0.6068], ["O", 0.7351, 0.9904, 0.6287], ["O", 0.9607, 0.3095, 0.837], ["O", 0.6641, 0.2338, 0.6791], ["O", 0.7753, 0.7154, 0.5325], ["O", 0.5543, 0.3374, 0.3568], ["Ta", 0.4935, 0.0707, 0.6602], ["Ta", 0.912, 0.8504, 0.3973], ["O", 0.2118, 0.0365, 0.5986], ["O", 0.8195, 0.921, 0.7062], ["O", 0.248, 0.434, 0.8545], ["Ta", 0.5862, 0.7244, 0.5296], ["O", 0.7497, 0.0115, 0.789], ["O", 0.5408, 0.58, 0.4775], ["Ta", 0.3564, 0.5159, 0.6962], ["B", 0.6037, 0.9061, 0.6121], ["B", 0.2021, 0.0307, 0.6482], ["O", 0.5618, 0.7749, 0.5937], ["O", 0.9406, 0.1687, 0.5113], ["O", 0.0831, 0.9068, 0.3637], ["O", 0.2062, 0.8456, 0.8435], ["B", 0.2634, 0.3957, 0.4287], ["O", 0.2269, 0.1013, 0.432], ["O", 0.3311, 0.2697, 0.5644], ["O", 0.5072, 0.9532, 0.6143], ["Ta", 0.4425, 0.3995, 0.5042], ["O", 0.7486, 0.7493, 0.7911], ["O", 0.4369, 0.4217, 0.6582], ["O", 0.2668, 0.3506, 0.4755], ["O", 0.0863, 0.6862, 0.6991], ["O", 0.1117, 0.693, 0.4774], ["O", 0.5069, 0.5249, 0.565], ["O", 0.8476, 0.4944, 0.4988], ["O", 0.1447, 0.5014, 0.5215], ["O", 0.982, 0.719, 0.228], ["O", 0.6677, 0.683, 0.9107], ["B", 0.7564, 0.3662, 0.6608], ["O", 0.8439, 0.1788, 0.4054], ["O", 0.9817, 0.0989, 0.5886], ["O", 0.8093, 0.8332, 0.3443], ["O", 0.7024, 0.4414, 0.637], ["O", 0.2734, 0.1153, 0.3318], ["O", 0.9125, 0.0857, 0.2261], ["O", 0.951, 0.8051, 0.8754], ["O", 0.2467, 0.641, 0.8073], ["O", 0.8179, 0.7894, 0.2455], ["Ta", 0.9492, 0.6959, 0.4914], ["O", 0.4597, 0.869, 0.3266], ["O", 0.4467, 0.0843, 0.4024], ["Ta", 0.2461, 0.6311, 0.4705], ["B", 0.3881, 0.7022, 0.8109], ["Ta", 0.4716, 0.9329, 0.3926], ["O", 0.3195, 0.7777, 0.4202], ["B", 0.4267, 0.8857, 0.7499], ["B", 0.8125, 0.1225, 0.3597], ["Ta", 0.6836, 0.3339, 0.4776], ["O", 0.8477, 0.8009, 0.6139], ["O", 0.5917, 0.3625, 0.536], ["B", 0.3893, 0.5197, 0.86], ["B", 0.8693, 0.7547, 0.5701], ["O", 0.0847, 0.0224, 0.6684], ["Ta", 0.8732, 0.6858, 0.8258], ["O", 0.9615, 0.0401, 0.8688], ["O", 0.7002, 0.5372, 0.8535], ["O", 0.3083, 0.6554, 0.6837], ["O", 0.2226, 0.4946, 0.4238], ["O", 0.116, 0.5601, 0.6017], ["B", 0.0891, 0.4621, 0.5664], ["Ta", 0.1365, 0.4172, 0.7982], ["O", 0.8996, 0.1096, 0.3293], ["B", 0.1738, 0.0234, 0.4722], ["B", 0.8054, 0.4641, 0.285], ["B", 0.6895, 0.3699, 0.3652], ["B", 0.0579, 0.6596, 0.2209], ["O", 0.7327, 0.3657, 0.4115], ["B", 0.9777, 0.1976, 0.5587], ["O", 0.7002, 0.1796, 0.49], ["O", 0.2454, 0.0689, 0.515], ["Ta", 0.9189, 0.1278, 0.8207], ["O", 0.164, 0.3979, 0.6737], ["O", 0.4134, 0.7143, 0.5057], ["O", 0.0849, 0.3559, 0.2309], ["O", 0.0675, 0.2162, 0.7778], ["O", 0.3038, 0.4527, 0.7591], ["Ta", 0.6776, 0.8307, 0.7523], ["Ta", 0.7934, 0.0691, 0.4645], ["O", 0.7868, 0.5783, 0.2805], ["O", 0.0102, 0.3232, 0.5794], ["O", 0.4966, 0.3116, 0.4541], ["O", 0.7035, 0.9085, 0.5117], ["O", 0.5468, 0.6766, 0.7155], ["O", 0.7826, 0.3971, 0.3284], ["H", 0.9775, 0.1878, 0.2209], ["H", 0.1129, 0.4522, 0.2207], ["H", 0.879, 0.354, 0.2514], ["H", 0.1483, 0.3661, 0.2567], ["H", 0.7697, 0.7382, 0.9114], ["H", 0.135, 0.8392, 0.8663], ["H", 0.2566, 0.9425, 0.8333], ["H", 0.961, 0.9483, 0.8751]]}, "definitions": "The barrier for holes is the channel's valence edge less the insulator's, and that for electrons is the insulator's conduction edge less the channel's. By our own rule, the glass's valence edge passes over one filled level for every 20 anions, which in oxides usually puts it 0.2 to 0.7 eV under the highest, and with nitrogen can put it further. Its conduction edge passes over up to as many empty levels that are spread over fewer than ten atoms.", "run_times": ["r²SCAN and HSE06 on the channel in our DFT code, 2 runs (3 to 12 atoms): 22 to 28 s each on 16 vCPUs (AMD EPYC, Intel Xeon).", "melt, quench and vibrations of the glass with PET-MAD, 6 runs (108 atoms): 2,777 to 2,928 s each on 4 vCPUs (AMD EPYC).", "r²SCAN relaxation of the glass in our DFT code, 6 runs (108 atoms): 196 to 463 s each on 16 vCPUs (AMD EPYC).", "levels of the glass in our DFT code, once with HSE06 and twice with dielectric-dependent PBE0, 6 runs (108 atoms): 207 to 938 s each on 16 vCPUs (AMD EPYC).", "melt and quench of the film with PET-MAD, 16 runs (132 atoms): 1,993 to 2,353 s each on 4 vCPUs (AMD EPYC).", "relaxation of the sheet on the film with PET-MAD and D3, 16 runs (168 atoms): 502 to 789 s each on 4 vCPUs (AMD EPYC).", "r²SCAN+rVV10 relaxation of the stack in our DFT code, 16 runs (168 atoms): 70 to 147 s each on 16 vCPUs (AMD EPYC, Intel Xeon)."]}